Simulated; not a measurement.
{"formula": "K2Zn3(SeO3)4", "space_group": "C2/c", "property": "surface energy and band edges", "of": {"face": "(2 0 -1)", "termination": "Se, with O (out of ZnO) at 0.13 Å, 2 O at 0.32 Å, K at 1.25 Å, SeO at 1.43 Å, Zn (out of ZnO) at 1.76 Å and O at 2.15 Å beneath it as cut"}, "method": {"name": "r²SCAN on a slab", "program": "dft"}, "notes": ["The cut isn't flat, but goes round some atoms.", "The cut breaks 11.1 K–O (2.72 to 3.01 Å) and 1.6 Zn–O (1.95 Å) bonds per nm², for the two new faces together.", "The slab is bare and stoichiometric. A learned potential (PET-OMat) chose its cut and starting positions, from which r²SCAN relaxed it, with its middle held.", "The remaining notes are on the crystal's structure and ground state.", "The gap in r²SCAN is typically 20 to 30% too narrow, by our tests."], "caution": "Some of these results are doubtful; see the notes after them.", "structure": {"cell": {"a": 11.438, "b": 8.662, "c": 13.706, "beta": 93.16}, "sites": [["K", "8f", 0.2115, 0.01, 0.4812], ["Zn", "4e", 0, 0.005, 0.25], ["Zn", "8f", 0.0264, 0.3484, 0.3989], ["Se", "8f", 0.0204, 0.3025, 0.6308], ["Se", "8f", 0.1975, 0.216, 0.2208], ["O", "8f", 0.0645, 0.1452, 0.8549], ["O", "8f", 0.082, 0.4363, 0.9073], ["O", "8f", 0.0872, 0.2669, 0.5246], ["O", "8f", 0.1131, 0.2021, 0.3215], ["O", "8f", 0.1353, 0.3629, 0.1526], ["O", "8f", 0.1386, 0.0569, 0.166]], "relaxed_in": "r²SCAN", "starting_structure": "a calculated one from the Materials Project", "slab": {"atoms": 84, "thickness_A": 10.8, "surface_cell": {"a": 8.66, "b": 15.19, "gamma": 106.6}}}, "values": {"surface_energy_J_per_m2": null, "ionisation_energy_eV": null, "electron_affinity_eV": null}, "ground_state": {"method": "r²SCAN", "program": "dft", "energy_above_hull_meV_per_atom": 0, "magnetic_order": "none"}, "notes_on_the_results": {"notes": ["More than 3.5 Å below the face, neighbouring atoms move 0.5 Å against each other as the slab relaxes, so it may no longer be a piece of this crystal. So its figures are unreliable, and none is given as a value."], "on_the_method": {"known_error": "None applies, since it gives no value."}}, "run_times": {"this_property": ["The learned potential PET-OMat, first guess at the structure, which DFT may not use (42 atoms): 20 s on 4 vCPUs (AMD EPYC).", "The learned potential PET-OMat, screening and relaxations of candidate slabs, 4 runs: from 2.7 min (at most 128 atoms, 1 face) to 14 min (at most 128 atoms, 12 faces) on 16 vCPUs, summing to 27 min.", "r²SCAN relaxation in a fixed cell, 4 runs (cell with vacuum): from 81 s (84 atoms, 4 k-points, 8 steps) to 2.2 min (126 atoms, 4 k-points, 8 steps) on 16 vCPUs (Intel Xeon), summing to 7.1 min.", "r²SCAN single point, 8 runs: from 14 s (42 atoms, 24 k-points) to 2.0 min (126 atoms, 6 k-points, cell with vacuum) on 16 vCPUs (Intel Xeon), summing to 5.9 min.", "r²SCAN single point with band energies, 2 runs: 12 s (42 atoms, 16 k-points, bands at 1 k-point) and 6.1 min (126 atoms, 6 k-points, bands at 14 k-points, cell with vacuum) on 16 vCPUs (Intel Xeon).", "r²SCAN single point with band energies (42 atoms, 9 k-points, bands at 1 k-point): 27 s on 4 vCPUs (Intel Xeon).", "HSE06 single point with band energies (42 atoms, 9 k-points, bands at 3 k-points): 29 s on 16 vCPUs (Intel Xeon).", "HSE06 single point (84 atoms, 2 k-points, cell with vacuum): 2.1 min on 16 vCPUs (Intel Xeon).", "Together these used 13 vCPU-hours.", "These runs were for 3 cuts of its faces together."]}}